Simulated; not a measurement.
{"formula": "TiCr2", "space_group": "P6_3/mmc", "property": "surface energy and work function", "of": {"face": "(1 0 -1 0)", "termination": "Ti2Cr, with 2 Cr at 0.70 Å beneath it as cut"}, "method": {"name": "r²SCAN on a slab", "program": "dft", "known_error": "In our r²SCAN tests, work functions were 0.2 eV too low on average and up to 0.7 (37 faces of 16 crystals), and five elements' mean surface energies within 21% of measurement; compounds' are untested."}, "notes": ["The slab has no spin, so any moment that Cr would take up at the face is left out.", "The surface stress is rough: in our test on one face of a metal, it went from 0.8 to 1.9 N/m with the mesh and the thickness.", "The cut breaks 42.3 Ti–Cr (2.78 to 2.84 Å), 10.6 Cr–Cr (2.38 Å) and 10.6 Ti–Ti (2.96 Å) bonds per nm², for the two new faces together.", "The slab is bare and stoichiometric. A learned potential (PET-OMat) chose its cut and starting positions, from which r²SCAN relaxed it. A reconstruction may have been missed, and no other thickness was tried.", "The remaining notes are on the crystal's structure and ground state.", "A real form can lie above another if it is made at high pressure or temperature. DFT can also misrank two forms, as r²SCAN puts rutile above anatase, and hcp Co above bcc.", "r²SCAN puts the magnetic metals Cr, Fe and Co too low in energy beside many of their compounds, so one that has been made can seem unstable, most of all where that element is among its competing phases."], "caution": "The crystal's structure or ground state is in some doubt; see the notes after the results.", "values": {"surface_energy_J_per_m2": 3.06, "work_function_eV": 3.98, "tensile_surface_stress_averaged_over_directions_N_per_m": 2.7, "outer_atoms_move_out_from_slab_middle_A": {"Ti": -0.1, "Cr": -0.17}}, "structure": {"cell": {"a": 4.856, "c": 7.784}, "sites": [["Ti", "4f", "1/3", "2/3", 0.0604], ["Cr", "2a", 0, 0, 0], ["Cr", "6h", 0.8301, 0.6602, 0.25]], "relaxed_in": "r²SCAN", "starting_structure": "a measured one from the Crystallography Open Database", "slab": {"atoms": 36, "thickness_A": 12.6, "surface_cell": {"a": 4.86, "b": 7.78, "gamma": 90.0}}}, "ground_state": {"method": "r²SCAN", "program": "dft", "energy_above_hull_meV_per_atom": 103, "magnetic_order": "none"}, "notes_on_the_results": {"notes": ["The remaining notes are on the crystal's structure and ground state.", "Its volume ends 6% smaller than in the measured structure from which it began, which is beyond the usual error.", "Another structure of this formula, one from the Materials Project in space group Fd-3m, lies 21 meV per atom below the crystal."]}, "run_times": {"this_property": ["The learned potential PET-OMat, first guess at the structure, which DFT may not use (12 atoms): 9 s on 4 vCPUs (Intel Xeon).", "The learned potential PET-OMat, screening and relaxations of candidate slabs, 3 runs (at most 112 atoms): from 70 s (1 face) to 2.8 min (12 faces) on 16 vCPUs (Intel Xeon), summing to 5.2 min.", "r²SCAN relaxation in a fixed cell, 5 runs (cell with vacuum): from 27 s (24 atoms, 64 k-points, 6 steps) to 5.8 min (72 atoms, 16 k-points, 8 steps) on 16 vCPUs, summing to 11 min.", "r²SCAN single point, 8 runs: from 21 s (24 atoms, 144 k-points, cell with vacuum) to 4.5 min (72 atoms, 36 k-points, cell with vacuum) on 16 vCPUs, summing to 11 min.", "r²SCAN single point, 2 runs (12 atoms, 1,296 k-points): 64 s to 6.5 min each on 4 vCPUs (Intel Xeon).", "Together these used 7.8 vCPU-hours.", "These runs were for 5 cuts of its faces together."]}}